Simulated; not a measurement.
{"formula": "CuRuTaO6", "space_group": "Pc", "property": "orbital make-up of the electronic states", "method": {"name": "r²SCAN+U (U = 3 eV on Cu), with Löwdin's projections of the states", "program": "our DFT code", "known_error": "In our tests on eleven compounds of Cr to Ni, VASP's U, which acts on other orbitals than our DFT code's, gave the d states 1 to 9 points more of the valence edge, in one made the lowest empty state another band's, and moved the d states' centre up by up to 0.4 eV and the anion's p down by up to 0.6 in the five where those were compared, while another choice of orbitals often changes a share by 10 to 60% of itself."}, "notes": ["Our DFT code projects the states on free atoms' orbitals, made orthogonal by Löwdin's method, and our own script averages over energy, so counts and shares are approximate.", "A shell's centre is the mean energy of the middle 80% of its filled states, over all its element's atoms, and its marks are the means around their 10% and 90% points. Its count includes its share of the bonds, so a formally empty shell has one too.", "What a shell has below the lowest energy that is counted, as in the 2s bands of N, O and F, is left out, so its count can be short.", "Energies are from the valence-band top, and states are counted down to −12 eV. A shell may have gaps between its marks, so its centre is a mean and needn't be a level. Weight in a distant band can pull a mark far out, and the centre too.", "The U lowers the filled states of the shell that it acts on and raises the empty ones, so these figures depend on its size.", "The shares of the highest filled and the lowest empty state are means over any states that are degenerate with them. Those within 0.3 eV can differ, since a flatter band nearby can outweigh that state.", "The rest of the states lies in shells that aren't named, such as most elements' outer s, or in no orbital, as between the atoms. Most metals' empty p shells aren't projected on, so their neighbours' counts and shares take in part of that weight.", "These states are calculated without spin–orbit coupling, which would split Ta 5d.", "The remaining notes are on the crystal's structure and ground state.", "The magnetic orders were compared without spin–orbit coupling, which is strong on Ru, and can change which is lowest.", "r²SCAN+U can choose the wrong magnetic order, or give one to a crystal that really has none.", "Where Cu is beyond divalent, the gap and the moments can be false: r²SCAN with a U gave both to LaCuO₃, whose films are paramagnetic metals (Wang et al., arXiv:2504.07369, 2025).", "With a U, an order of the d orbitals can distort a crystal far more than it really does."], "caution": "The crystal's structure or ground state is in some doubt; see the notes after the results.", "structure": {"cell": {"a": 4.686, "b": 4.687, "c": 10.085, "beta": 116.38}, "sites": [["Cu", "2a", 0, 0.2461, 0], ["Ru", "2a", 0.3272, 0.2331, 0.3325], ["Ta", "2a", 0.6671, 0.269, 0.6688], ["O", "2a", 0.0248, 0.0608, 0.8297], ["O", "2a", 0.3039, 0.4381, 0.4962], ["O", "2a", 0.3757, 0.0289, 0.1807], ["O", "2a", 0.6049, 0.4785, 0.818], ["O", "2a", 0.6789, 0.0586, 0.4977], ["O", "2a", 0.9696, 0.4315, 0.1681]], "relaxed_in": "r²SCAN+U (U = 3 eV on Cu)", "starting_structure": "a calculated one from the Alexandria database"}, "values": {"filled_shells": {"Cu 3d": {"electrons_per_atom": 9.1, "centre_eV": -3.67, "lower_mark_eV": -5.9, "upper_mark_eV": -1.4}, "Ru 4d": {"electrons_per_atom": 5.5, "centre_eV": -4.16, "lower_mark_eV": -6.7, "upper_mark_eV": -0.4}, "Ta 5d": {"electrons_per_atom": 2.3, "centre_eV": -4.41, "lower_mark_eV": -6.6, "upper_mark_eV": -1.7}, "O 2p": {"electrons_per_atom": 4.9, "centre_eV": -3.32, "lower_mark_eV": -6.2, "upper_mark_eV": -0.9}}, "shares_within_0.3_eV_of_the_valence_band_top_percent": {"O 2p": 57, "Ru 4d": 27, "Cu 3d": 11, "Ta 5d": 2, "the rest": 3}, "shares_within_0.3_eV_of_the_conduction_band_bottom_percent": {"Ru 4d": 55, "O 2p": 24, "Cu 3d": 14, "Ta 5d": 2, "the rest": 5}, "shares_of_the_highest_filled_state_percent": {"O 2p": 54, "Cu 3d": 21, "Ru 4d": 20, "Ta 5d": 2, "the rest": 3}, "shares_of_the_lowest_empty_state_percent": {"Ru 4d": 67, "O 2p": 18, "Cu 3d": 6, "Ta 5d": 1, "the rest": 7}}, "ground_state": {"method": "r²SCAN+U", "program": "our DFT code", "energy_above_hull_meV_per_atom": 33, "magnetic_order": "antiferromagnetic"}, "notes_on_the_results": {"notes": ["The remaining notes are on the crystal's structure and ground state.", "The crystal's relaxation began in space group P4_2nm with 18 atoms in the primitive cell, and didn't keep that symmetry.", "The electrons with a U may settle in several states, and this is the lowest that a search found in this cell.", "The crystal has moments on Ru, which has no U, and in our tests on such compounds the gap in r²SCAN+U was typically a third of HSE06's."]}, "run_times": {"this_property": ["Our DFT code, r²SCAN+U single point with density of states (36 atoms, 100 k-points, 486-point k-mesh for the density of states, spin-polarised): 8.0 min on 16 vCPUs (AMD EPYC)."]}}